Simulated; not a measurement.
{"property": "core-level binding energies and their shifts (XPS)", "surface": "hydroxylated bixbyite Y₂O₃(111), with 3.1 bridging OH per nm²", "species": "EtOH (ethanol), after a reaction on the surface. It is split into C2H5O (bonded to the surface's Y) and H (bonded to the surface's O). Within the adsorbate 1 O–H bond opened.", "structure_from": "r²SCAN+rVV10 in our DFT code relaxed it, after a search with a learned potential. That search was for the whole adsorbate and met this product on the way, so other products may lie lower, and the barrier to it wasn't calculated. In that functional it lies at -1.51 eV from the clean slab and the free adsorbate.", "series": ["Core levels of the products of the adsorption of water and the alcohols, ROH, on hydroxylated bixbyite Y₂O₃(111), with 3.1 bridging OH per nm², changing the group R", "Core levels of the products of the adsorption of ethyl compounds, EtX, on hydroxylated bixbyite Y₂O₃(111), with 3.1 bridging OH per nm², changing the head group X", "Core levels of the products of the adsorption of EtOH on hydroxylated crystalline oxides, changing the oxide", "Core levels of the products of the adsorption of EtOH on bixbyite Y₂O₃(111), changing how the surface is ended"], "slab": "The slab was cut from the bulk crystal, with 3 trilayers, of which the lowest is held. Water was split on it, at places that were sought with the learned potential PET-MAD and ranked in r²SCAN+rVV10. Its back has the same ending, which is held too. Here its cell has 18 H, 79 O, 48 Y and 2 C in all, on 1.94 nm², which makes 0.52 of the added species per nm².", "definition": "A binding energy is the energy that takes one electron out of that atom's core shell, with the other electrons relaxed and the nuclei held, as in the main line of an X-ray photoelectron spectrum (XPS). It counts from the clean face's vacuum level, with the substrate's own lines held where they are on the clean face, as spectra are aligned in practice. A measured spectrum counts from the sample's Fermi level, and so lies several eV lower, so it's the distances between the lines here, the substrate's included, that compare with one. A shift is this line less the other, so that a positive one is a higher binding energy. Its initial-state part is the change in the depth of the shell's Kohn–Sham level without a hole, and its final-state part is the rest, which is negative where the hole is better screened. Satellites, multiplets and vibrations are left out.", "method": "Plane-wave PAW DFT in VASP 6.6.1, in r²SCAN, HSE06 and PBEsol, all on that one structure, with a cutoff of 450 eV, real-space projectors, Gaussian smearing of 0.05 eV, the Γ point, and the Coulomb kernel cut off across the vacuum. The PAW files are H, O, Y_sv and C. Each energy is the difference of two self-consistent total energies, with and without the hole (ΔSCF). The hole is spherical and has no spin, and the rest of the core is frozen. The runs have no spin. The electron leaves the slab. Our own classical correction turns the thin slab, with a hole in every cell, into a thick solid with one hole. It treats the hole as a charge in a layered dielectric (after Komsa and Pasquarello, Phys. Rev. Lett. 110, 095505, 2013), whose permittivity is the slab's own answer to a field in r²SCAN. With a hole the bands' fillings are held, with few or no empty bands, so VASP's warnings of too few bands and of their order are expected. The energy is minimised until a step gains under 3 meV, or for at most 16 steps (twice, if those still gain over 30), in PBEsol from the ground state's orbitals, and then in each other functional from the last one's. That aims at the state which grows out of the ground state, though where the hole pulls an empty level down, electrons can drift into it. Charges are Bader's, from critic2, and count the hole's own. They're only a rough guide to a shift, since a hole makes its atom's basin swell, and the border between two atoms of one element moves easily. So a species' gain of Bader electrons overstates what the hole draws from the slab, most of all where its atom is bonded to the surface. A bond here is a distance within about 0.4 Å of the sum of two covalent radii.", "scale": "The calculation gives only differences, so each functional is made to match one measured line of each element, which no shift depends on: O 1s at 539.9 eV in H2O gas (as given by Ozaki et al., 2016); C 1s at 290.84 eV in CH4 gas (as given by Wang and Chong, 2025); Y 3d5/2 at 155.8 eV from the Fermi level in yttrium (as given by the X-Ray Data Booklet), with HSE06 made to match r²SCAN on YCp3 gas instead. ", "known_errors": "Our lab check was on OH, water and small molecules on oxides, half of them on TiO₂. r²SCAN missed 14 measured shifts between two lines of one element in one sample by 0.30 eV on average, or 11% of their mean size (HSE06 by 0.31 eV and PBEsol by 0.29 eV), and by 1.1 at most, and had the right sign in 14 of the 14 of 0.2 eV or more. It missed 4 distances between lines of unlike elements by 0.34 eV on average, or 0.16% (HSE06 by 0.26 eV and PBEsol by 0.53 eV), and by 0.5 at most. That met our own marks. It had no case like this one, with such a species on this sort of substrate, so these values' errors may be larger. A transition metal's own line in a compound is less sure: r²SCAN missed 6 measured shifts of Ti, Cr, Fe and Co between gases by 0.45 eV on average, or 18% (HSE06 by 0.30 eV). The scale of Y is set in a metallic crystal, and carries over to other materials less well. On such scales r²SCAN's binding energies of gases were off from measurements by -0.1 to +0.1 eV for Sn, -1.2 to -0.3 eV for Ti, -1.1 to -0.3 eV for Cr, +0.3 to +0.4 eV for Fe and +0.2 to +0.9 eV for Co (at most 0.3%), and no other element was tested. A distance between such a line and another element's has that error too, and shifts between like compounds should be surer. On the molecules by which we chose the PAW files, r²SCAN's shifts differed on average from those of all-electron PySCF, whose whole core relaxes, by 0.03 eV for O (2%; 8 molecules; 0.05 eV in the final-state part alone), 0.05 eV for C (1%; 10 molecules; 0.03 eV in the final-state part alone) and 0.01 eV for Y (1%; 3 molecules; 0.03 eV in the final-state part alone). In tests on a few insulators and semiconductors, a line moved by 0.03 eV on average and 0.16 at most with the holes twice as far apart, at the same coverage (21 holes, in PBEsol); by 0.03 eV on average and 0.10 at most with a thicker slab (9 holes, in PBEsol); by 0.01 eV on average and 0.08 at most with a finer k-mesh (15 holes, in PBEsol); by 0.03 eV on average and 0.13 at most with a cutoff of 600 eV and exact projectors (9 holes, in r²SCAN). Between our thin slabs of one compound, the distance of the substrate's own lines from each other varies by up to about 0.4 eV (0.7 in SrTiO₃). No shift of a surface species from a free molecule was checked against measurements, and such a one also has the error of the face's vacuum level. The lines are for this coverage, and include the field of the species in the other cells. In three PBEsol tests outside metals, a quarter of the coverage moved a line by 0.14 to 0.37 eV, or 14 to 27% of the species' change to the vacuum level. A line also depends on its structure: bonds 0.02 Å shorter moved one molecule's Hf 4f by 0.22 eV.", "substrate": {"about": "Its own lines are of a hole on one atom near the clean slab's middle, which is only 4 Å under its outermost atoms, moved by their initial-state shifts to the mean of that element's atoms there.", "binding_energy_eV": {"Y 3d5/2": {"r²SCAN": 159.92, "HSE06": 160.01, "PBEsol": 159.85}, "O 1s": {"r²SCAN": 532.89, "HSE06": 532.81, "PBEsol": 533.15}}, "standard_deviation_of_those_atoms'_levels_in_r²SCAN_eV": {"Y": 0.16, "O": 0.09}, "electronic_permittivity_in_the_slab's_middle_in_r²SCAN": 3.9, "change_of_the_vacuum_level_from_the_clean_face's_in_r²SCAN_eV": 0.25}, "lines": [{"line": "O 1s", "atom": "O1", "which_is": "O in C2H5O, bonded to C, and to Y of the surface", "atoms_like_it_with_itself": 1, "bond_lengths_ang": {"C": [1.38], "surface Y": [2.19]}, "hydrogen_bonds": ["accepted from O, 2.17 Å from the H", "accepted from O, 2.04 Å from the H"], "height_over_the_clean_face's_outermost_heavy_atom_ang": 0.7, "binding_energy_eV": {"r²SCAN": 534.11, "HSE06": 534.03, "PBEsol": 534.3}, "shifts": [{"from": "the substrate's own line", "eV": {"r²SCAN": 1.22, "HSE06": 1.22, "PBEsol": 1.15}, "initial-state_part_in_r²SCAN_eV": 0.2, "final-state_part_in_r²SCAN_eV": 1.02}, {"from": "free EtOH's O bonded to H and C", "eV": {"r²SCAN": -4.66, "HSE06": -4.74, "PBEsol": -4.54}, "initial-state_part_in_r²SCAN_eV": -2.25, "final-state_part_in_r²SCAN_eV": -2.41}], "in_r²SCAN": {"bader_charge_without_and_with_the_hole_e": [-1.31, -0.75], "species'_gain_of_bader_electrons_with_the_hole": 0.2, "correction_for_the_hole's_images_already_included_eV": 1.86}}, {"line": "C 1s", "atom": "C2", "which_is": "C in C2H5O, bonded to 2 H, O and C", "atoms_like_it_with_itself": 1, "bond_lengths_ang": {"H": [1.1, 1.11], "O": [1.38], "C": [1.53]}, "height_over_the_clean_face's_outermost_heavy_atom_ang": 1.7, "binding_energy_eV": {"r²SCAN": 290.21, "HSE06": 290.22, "PBEsol": 290.21}, "shifts": [{"from": "free EtOH's C bonded to 2 H, O and C", "eV": {"r²SCAN": -2.13, "HSE06": -2.16, "PBEsol": -2.14}, "initial-state_part_in_r²SCAN_eV": -0.76, "final-state_part_in_r²SCAN_eV": -1.37}], "in_r²SCAN": {"bader_charge_without_and_with_the_hole_e": [0.69, -0.47], "species'_gain_of_bader_electrons_with_the_hole": 0.14, "correction_for_the_hole's_images_already_included_eV": 1.96}}, {"line": "C 1s", "atom": "C3", "which_is": "C in C2H5O, bonded to 3 H and C", "atoms_like_it_with_itself": 1, "bond_lengths_ang": {"H": [1.09, 1.1, 1.1], "C": [1.53]}, "height_over_the_clean_face's_outermost_heavy_atom_ang": 1.4, "binding_energy_eV": {"r²SCAN": 289.05, "HSE06": 289.07, "PBEsol": 289.03}, "shifts": [{"from": "free EtOH's C bonded to 3 H and C", "eV": {"r²SCAN": -1.69, "HSE06": -1.68, "PBEsol": -1.73}, "initial-state_part_in_r²SCAN_eV": -0.14, "final-state_part_in_r²SCAN_eV": -1.55}], "in_r²SCAN": {"bader_charge_without_and_with_the_hole_e": [-0.03, -1.09], "species'_gain_of_bader_electrons_with_the_hole": 0.14, "correction_for_the_hole's_images_already_included_eV": 1.9}}, {"line": "Y 3d5/2", "atom": "Y4", "which_is": "surface Y bonded to 5 O, and to O of the species", "atoms_like_it_with_itself": 1, "bond_lengths_ang": {"O": [2.18, 2.28, 2.3, 2.35, 2.49], "species O": [2.19]}, "height_over_the_clean_face's_outermost_heavy_atom_ang": -1.5, "binding_energy_eV": {"r²SCAN": 160.09, "HSE06": 160.21, "PBEsol": 159.98}, "shifts": [{"from": "the substrate's own line", "eV": {"r²SCAN": 0.17, "HSE06": 0.19, "PBEsol": 0.13}, "initial-state_part_in_r²SCAN_eV": 0.12, "final-state_part_in_r²SCAN_eV": 0.05}], "in_r²SCAN": {"bader_charge_without_and_with_the_hole_e": [2.22, 2.53], "correction_for_the_hole's_images_already_included_eV": 1.66}}, {"line": "O 1s", "atom": "O5", "which_is": "surface O bonded to H and 3 Y", "atoms_like_it_with_itself": 1, "bond_lengths_ang": {"H": [0.97], "Y": [2.31, 2.36, 2.49]}, "hydrogen_bonds": ["donated to O, 2.17 Å from the H"], "height_over_the_clean_face's_outermost_heavy_atom_ang": -0.6, "binding_energy_eV": {"r²SCAN": 535.24, "HSE06": 535.21, "PBEsol": 535.27}, "shifts": [{"from": "the substrate's own line", "eV": {"r²SCAN": 2.35, "HSE06": 2.4, "PBEsol": 2.12}, "initial-state_part_in_r²SCAN_eV": 1.15, "final-state_part_in_r²SCAN_eV": 1.2}], "in_r²SCAN": {"bader_charge_without_and_with_the_hole_e": [-1.43, -0.87], "correction_for_the_hole's_images_already_included_eV": 1.71}}], "agreement_of_the_functionals": {"shifts_whose_sign_they_agree_on": 6, "shifts_whose_sign_they_disagree_on": 0, "their_mean_span": "0.12 eV, or 6% of the shifts' mean size"}, "clean_face's_top_atoms'_binding_energies_in_r²SCAN_eV": ["O bonded to H and 3 Y, 0.0 Å deep: 535.30", "O bonded to H and 3 Y, 0.1 Å deep: 535.96", "Y bonded to 6 O, 1.6 Å deep: 160.32", "O bonded to 3 Y, 0.6 Å deep: 532.53", "Y bonded to 5 O, 1.2 Å deep: 160.03", "O bonded to 4 Y, 1.8 Å deep: 532.79"], "structure": {"about": "In Å, with z along the outward normal. The atoms with lines are numbered, and the rest of the species and the slab's nearest atoms follow.", "cell_ang": [[14.966, 0.0, 0.0], [-7.483, 12.961, 0.0], [0.0, 0.0, 23.0]], "atoms": ["O1 0.00 0.00 0.00", "C2 0.72 -0.56 1.04", "C3 1.33 -1.92 0.66", "Y4 -0.26 0.15 -2.17", "O5 -0.31 2.50 -1.32", "H 2.05 -1.78 -0.17", "H 0.54 -2.61 0.35", "H 1.88 -2.36 1.50", "H 0.08 -0.72 1.93", "H 1.54 0.10 1.37", "H -0.28 2.10 -0.43", "H -1.82 -0.93 -0.07", "O -0.24 -1.99 -2.57", "O 1.84 0.94 -2.55", "O -2.34 0.90 -2.78", "Y -2.34 3.16 -2.21", "O -0.09 0.11 -4.51", "Y 1.85 3.18 -2.00", "O 3.26 -2.31 -2.54", "Y 1.41 -3.52 -2.22", "H 3.41 -4.39 0.25", "O -0.45 -4.58 -1.53", "O -2.52 -1.28 -0.64", "H 3.57 2.13 0.26", "O -2.04 5.14 -1.31", "Y 3.80 -0.12 -2.25", "O 3.54 -4.56 -0.69", "O 1.33 3.27 -4.18", "O 1.52 5.38 -1.48", "O -1.82 3.21 -4.36", "Y -2.08 0.99 -5.04", "Y -0.48 -2.10 -4.86", "Y 1.85 1.16 -4.86", "Y -2.14 -3.20 -1.95"]}, "run_times": ["the ground state of a slab in VASP, in PBEsol and then r²SCAN and then HSE06, with its answer to a field (147 atoms): 3,824 s on 16 vCPUs (Intel Xeon).", "a core hole of a slab in VASP, in PBEsol and then r²SCAN and then HSE06, 5 runs (147 atoms): 2,109 to 3,460 s each on 16 vCPUs (AMD EPYC)."]}